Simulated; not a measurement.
{"formula": "BaMg2PtAg", "space_group": "I4mm", "property": "surface energy and work function", "of": {"face": "(1 0 1)", "terminations": ["half a plane of Ba, with Mg at 0.99 Å beneath it as cut", "half a plane of Ba, with Mg at 1.11 Å beneath it as cut"]}, "method": {"name": "r²SCAN on a slab", "program": "dft", "known_error": "In our r²SCAN tests, work functions were 0.2 eV too low on average and up to 0.7 (37 faces of 16 crystals), and five elements' mean surface energies within 21% of measurement; compounds' are untested."}, "notes": ["The surface stress is rough: in our test on one face of a metal, it went from 0.8 to 1.9 N/m with the mesh and the thickness.", "The cut leaves half of one plane on each side, and a face that ends in a whole plane can have very different values.", "The cut breaks 13.7 Ba–Mg (3.67 to 3.94 Å), 6.8 Ba–Ag (3.46 Å), 6.8 Ba–Pt (3.46 Å), 6.8 Mg–Mg (3.15 Å), 3.4 Mg–Ag (2.88 Å) and 3.4 Mg–Pt (2.69 Å) bonds per nm², for the two new faces together.", "The slab's two sides differ, so its energy and stress are their means, and any pair of numbers is in the order of the terminations.", "The slab is bare and stoichiometric. A learned potential (PET-OMat) chose its cut and starting positions, from which r²SCAN relaxed it, with its middle held. A reconstruction may have been missed, and no other thickness was tried.", "The values leave out spin–orbit coupling."], "structure": {"cell": {"a": 4.459, "c": 12.334}, "sites": [["Ba", "2a", 0, 0, 0], ["Mg", "4b", 0, 0.5, 0.2365], ["Pt", "2a", 0, 0, 0.6146], ["Ag", "2a", 0, 0, 0.3843]], "relaxed_in": "r²SCAN", "starting_structure": "a calculated one from the Open Quantum Materials Database", "slab": {"atoms": 40, "thickness_A": 16.8, "surface_cell": {"a": 6.93, "b": 8.92, "gamma": 71.2}}}, "values": {"mean_surface_energy_J_per_m2": 0.81, "work_function_eV": [2.33, 2.27], "mean_tensile_surface_stress_averaged_over_directions_N_per_m": 0.6, "outer_atoms_move_out_from_slab_middle_A": [{"Ba": -0.2}, {"Ba": -0.18}]}, "ground_state": {"method": "r²SCAN", "program": "dft", "energy_above_hull_meV_per_atom": 45, "magnetic_order": "none"}, "notes_on_the_results": {"notes": ["Another cut of this face gives 0.83 J/m², as the mean of its two sides."]}, "run_times": {"this_property": ["The learned potential PET-OMat, first guess at the structure, which DFT may not use (5 atoms): 11 s on 4 vCPUs (AMD EPYC).", "The learned potential PET-OMat, screening and relaxations of candidate slabs, 4 runs (at most 112 atoms): from 30 s (1 face) to 98 s (12 faces) on 16 vCPUs (AMD EPYC), summing to 3.7 min.", "r²SCAN relaxation in a fixed cell, 6 runs (cell with vacuum, 4 steps): from 21 s (15 atoms, 81 k-points) to 3.4 min (40 atoms, 30 k-points) on 16 vCPUs (Intel Xeon), summing to 9.1 min.", "r²SCAN single point, 9 runs: from 25 s (15 atoms, 169 k-points, cell with vacuum) to 2.1 min (50 atoms, 45 k-points, cell with vacuum) on 16 vCPUs (Intel Xeon), summing to 11 min.", "r²SCAN single point, 3 runs (5 atoms): from 99 s (1,701 k-points) to 4.2 min (1,664 k-points) on 4 vCPUs (Intel Xeon), summing to 8.5 min.", "Together these used 7.0 vCPU-hours.", "These runs were for 6 cuts of its faces together."]}}